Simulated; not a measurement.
{"formula": "TiO2", "space_group": "Pbca", "property": "barrier to an ion's migration", "of": {"ion": "O", "charge": -2, "mechanism": "vacancy", "path": "the easiest"}, "method": {"name": "r²SCAN in a supercell, on paths from nudged elastic bands in the learned potential PET-MAD", "program": "The DFT code, with UPET 0.3.1 and ASE 3.30 for the paths", "known_error": "For doubly charged ions in crystals without moments we have compared only four barriers with measurements, which plain r²SCAN missed by 0.1 to 0.3 eV, three of them too low."}, "notes": ["The barrier is the least energy, above the lowest form of one isolated vacancy, at which the hops that were found join into an endless path. The energy to make the vacancy, its binding to other defects, and zero-point motion are left out.", "The supercell has 96 atoms and repeats every 10.7 Å, with the crystal's lattice held. The vacancy is made by removing O²⁻, against a uniform background charge, so no polaron goes with it.", "The potential's own figures and the size corrections come from structures that the learned potential PET-MAD relaxed and DFT didn't. The potential was trained on r²SCAN, and has no notion of charge.", "Each energy has its own size correction, for the strain between the defect and its periodic copies, which the potential finds in a cell of 288 atoms. By a sum over point charges, the charge's interaction with its copies makes the barrier too high by about 0.5 eV divided by the static permittivity, which wasn't calculated.", "An element's sites are numbered in the order in which the structure lists them.", "The search follows a limited number of forms and hops, and can miss a lower path.", "Fixed settings of the search for hops, unless a run says otherwise: BFGS relaxes the defect's forms to 0.015 eV/Å or for 150 steps, whichever comes first. Each hop is first relaxed halfway along, in up to 5 of the roomiest ways past the atoms in between. Only hops that may bear on a barrier, and a few more, get a band, by one of those ways. Another way gets one only if its middle lies below that band's top, so a lower way can be missed. A band starts with 5 to 9 images between its ends, and has springs of 1 eV/Å² and the improved tangent. FIRE moves it to 0.3 eV/Å or for 25 steps, and then, with its top image climbing and looser limits for the others, to 0.04 eV/Å or for 80 steps. A band that passes a resting place is split there. A top image that hasn't settled is then moved on its own, by BFGS. A hop is given up if its ends relax to other places, if over 0.12 eV/Å is left on its top image, or if an atom jumps over 2.2 Å between images. In a larger cell BFGS relaxes each form and saddle to 0.01 eV/Å or for 110 steps, with a saddle kept from moving along its unstable mode, or along its band if none is found. It counts as lost there if its fastest atom's distance to one of its 4 nearest neighbours changes by over 0.3 Å. Any band still running 120 minutes into the search is stopped, and so is any relaxation at 180 minutes.", "Fixed settings of the denser bands in PET-MAD: up to 12 hops that still have no saddle, and may decide the easiest path or the barrier that was asked for, get such bands from two starts, and keep the lower. Those have 7 to 35 images between their ends, whatever number the run has set, and springs of 5 eV/Å². FIRE moves them whole for up to 250 steps, and only then do their top images climb, by BFGS. They are given up 220 minutes into the search, and in this potential the search's other two limits on time are 180 minutes longer than usual.", "Fixed settings of DFT's correction of a hop: it takes up to 10 quasi-Newton steps, which start from the potential's force constants and move no atom over 0.2 Å. They end once the next is predicted to change the energy by under 0.02 eV, or 0.06 after the last that is allowed, and that change is added. A saddle whose first forces reach 0.15 eV/Å (rms) is also tested by a step off it, if any step is left.", "The remaining notes are on the crystal's structure and ground state.", "The gap in r²SCAN is typically 20 to 30% too narrow, by our tests."], "values": {"barrier_eV": 1.26, "path_crosses_the_crystal": "in the bc plane", "hops_calculated_in_DFT": [{"between": "O1 and O1", "length_Å": 2.75, "direction": "in the bc plane", "saddle_above_the_lowest_form_eV": 1.26}], "neighbours_of_the_moving_ion": {"at_the_limiting_saddle": "2 Ti at 1.87 to 2.18 Å, 1 more Ti at 2.19 Å and 3 O at 2.47 to 2.67 Å", "nearest_other_atom_there": "O at 2.93 Å", "nearest_Ti_there_had_they_not_moved": "1.71 to 2.22 Å", "nearest_Ti_when_it_is_on_its_lattice_site": "3 at 1.92 to 2.06 Å"}, "size_correction_in_the_barrier_eV": -0.06, "by_the_learned_potential_alone": {"barrier_eV": 1.24, "energies_along_the_limiting_hop_without_size_correction_eV": [0.43, 0.78, 1.19, 1.3, 1.11, 0.73, 0.45], "limiting_hop_bows_by_Å": 0.3}}, "structure": {"cell": {"a": 5.135, "b": 9.189, "c": 5.454}, "sites": [["Ti", "8c", 0.1382, 0.129, 0.0944], ["O", "8c", 0.0353, 0.7302, 0.11], ["O", "8c", 0.1829, 0.5103, 0.3511]], "relaxed_in": "r²SCAN", "starting_structure": "a measured one from the Crystallography Open Database"}, "ground_state": {"method": "r²SCAN", "program": "dft", "energy_above_hull_meV_per_atom": 0, "magnetic_order": "none"}, "notes_on_the_results": {"notes": ["As the potential relaxes it, without DFT, the vacancy is lowest at O2. It is 0.41 eV higher at O1.", "The path that was followed crosses the crystal along c. With other hops, which only the potential followed here and puts no higher than the limiting one, a path crosses the crystal in the bc plane.", "On the potential's vacancy and saddle, r²SCAN found forces of 0.09 eV/Å (rms). Relaxing them in r²SCAN moved atoms by up to 0.07 Å. That took 1 step for the vacancy and 1 step for the saddle.", "Of 17 candidate hops, the potential has a finished band for 10. With no correction for the cell's size, it has the limiting hop's top at 1.30 eV. The lowest hops that this calculation left to the potential are one from O2 to O2, of 2.49 Å, with its top at 0.22 eV; one from O2 to O1, of 2.53 Å, at 0.57 eV; one from O2 to O1, of 2.72 Å, at 1.53 eV. Those with no finished band include one from O2 to O1, of 2.87 Å along ⟨122⟩, whose roughly relaxed middle lies at 1.92 eV.", "Joining hops into one network in all three directions takes 1.58 eV, by a calculation that rests partly on structures which only the potential relaxed.", "In the supercell the potential has 1.30 eV for the saddle that limits its own easiest path, and on the same structures, with no atom moved, a second potential, PET-OMat, has 1.21 eV."]}, "run_times": {"this_property": ["The learned potential PET-MAD, relaxations and nudged elastic bands for a vacancy's hops, then single points of the smaller cell in PET-OMat (95 atoms, at least 10 paths, minima and saddles relaxed again with 287 atoms): 2.7 h on 16 vCPUs (AMD EPYC).", "The learned potential PET-MAD, finite-difference Hessian to precondition DFT's steps, 2 runs (95 atoms): 1.8 to 1.9 min each on 4 vCPUs (AMD EPYC).", "r²SCAN single point, 4 runs (95 atoms, 1 k-point, charged cell): 25 to 45 s each on 4 vCPUs (Intel Xeon), summing to 2.4 min.", "Together these used 44 vCPU-hours."]}}